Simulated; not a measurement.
{"formula": "NaBiO3", "space_group": "R-3", "property": "relaxed structure and ground state", "method": {"name": "BEEF-vdW", "program": "VASP 6.6.1", "in_general": "The crystal is relaxed with density functional theory in VASP, a plane-wave PAW code, using BEEF-vdW, a nonlocal van der Waals functional that was trained on molecules, solids and surfaces, with spin. DFT starts from a learned potential's guess (PET-MAD or PET-OMat) where that lies near the starting structure, and from the starting structure too where the guess goes far. A few collinear magnetic orders are tried wherever a moment survives, and the relaxation keeps the starting symmetry unless such an order lowers it. All this is at 0 K, for perfectly ordered crystals, without zero-point energy, spin–orbit coupling or a Hubbard U. VASP gives the energies, forces and stresses, and our own optimiser moves the atoms and the cell, with the stress corrected for the finite cutoff."}, "structure": {"cell": {"a": 5.695, "c": 16.269}, "sites": [["Na", "6c", 0, 0, 0.1379], ["Bi", "6c", 0, 0, 0.343], ["O", "18f", 0.0165, 0.3867, 0.9256]], "relaxed_in": "BEEF-vdW", "starting_structure": "a measured one from the Crystallography Open Database", "before_relaxation": {"space_group": "R-3", "cell": {"a": 5.567, "c": 15.989}, "sites": [["Na", "6c", 0, 0, 0.1446], ["Bi", "6c", 0, 0, 0.3428], ["O", "18f", 0.0174, 0.3888, 0.9256]]}}, "values": {"volume_Å3_per_atom": 15.23, "density_g_per_cm3": 6.1, "formation_energy_eV_per_atom": -1.179, "band_gap_eV": 1.11, "least_direct_gap_eV": 1.22, "magnetic_order": "none"}, "measured": ["Measured at an unlisted temperature: a = 5.567 Å and c = 15.989 Å (Kumada et al., Materials Research Bulletin 35, 2397, 2000; COD 1526788). The relaxed volume is 6.5% larger. In the measured cell, the relaxed fractional coordinates put every atom within 0.11 Å of its measured place."], "notes_on_the_results": {"notes": ["Relaxed NaBiO₃: space group R-3, 10 atoms in the primitive cell, 15.23 Å³ per atom, 6.10 g/cm³", "Neighbours: Na has 6 O (3 at 2.39 and 3 at 2.61 Å) [NaO₆ octahedron, angles 69 to 103°]. Bi has 6 O (3 at 2.14 and 3 at 2.19 Å) [BiO₆ octahedron, angles 80 to 98°]. O has 2 Bi at 2.14 and 2.19 Å and 2 Na at 2.39 and 2.61 Å. The shortest Bi–Bi distance is 3.30 Å, Na–Bi 3.34 Å and Na–Na 3.42 Å.", "Formation energy: −1.179 eV per atom, from bcc Na (space group Im-3m), rhombohedral Bi (space group R-3m) and O₂ molecules.", "Magnetism: no moments survive from a start with parallel spins.", "Band gap (BEEF-vdW): 1.11 eV, indirect, from a point near k = (0.53, −0.39, 0.33) to Γ. The least direct gap is 1.22 eV, at Γ. Here k is in the reciprocal axes of the conventional cell."]}, "run_times": {"this_calculation": ["VASP, BEEF-vdW single point, 2 runs (10 atoms): 39 s (50 k-points, spin-polarised, light settings) and 54 s (162 k-points) on 16 vCPUs.", "The learned potential PET-OMat, finite-difference Hessian to precondition DFT's relaxation (10 atoms): 8 s on 4 vCPUs (Intel Xeon).", "VASP, BEEF-vdW relaxation (10 atoms, 50 k-points, 3 steps): 66 s on 16 vCPUs (Intel Xeon).", "VASP, BEEF-vdW single point with band energies (10 atoms, 4×4×4 k-mesh, bands at 130 k-points): 87 s on 16 vCPUs (AMD EPYC).", "Together these used 66 vCPU-minutes."]}}